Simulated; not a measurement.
{"formula": "Zr5Ga3O", "space_group": "P6_3/mcm", "property": "electron–phonon coupling and superconductivity", "method": {"name": "Harmonic phonons and their coupling to the electrons by linear response in r²SCAN, without spin–orbit coupling, and then the isotropic Eliashberg equations, with an assumed μ* of 0.13, the conventional value (arXiv:cond-mat/9604124), which we take at the phonons' root mean square energy", "program": "dft", "known_error": "In our tests on 39 superconductors it gave 0.3 to 5.5 times the measured transition temperature, and typically 1.3 times, on 20 its λ was typically 1.5 times the value inferred from experiment, and a few metals that hardly superconduct, or don't, got transitions of up to 12 K."}, "notes": ["The mesh of phonons stands for a supercell 11 Å wide. The electrons' smearing of 0.4 eV, with which the phonons were calculated, can hide a weak charge-density wave. For the sums over the Fermi surface, the phonons and their coupling were interpolated onto a much denser mesh.", "Our own script gets the gap at 0 K, which is Δ and not 2Δ, from the isotropic transition by Mitrović's fit, the coherence length from that gap, and the penetration depth from λ and the plasma energy, as means over directions for a crystal without defects."], "caution": "Some of these results are doubtful; see the notes after them.", "values": {"electron_phonon_coupling_lambda": 0.83, "lambda_by_the_element_that_moves": {"Zr": 0.49, "Ga": 0.31, "O": 0.03}, "three_lowest_branches_share_of_lambda_percent": 31, "most_strongly_coupled_share_of_the_zone_that_gives_half_of_lambda_percent": 43, "superconducting_temperature_K": 5.8, "superconducting_temperature_at_other_mu_star_K": {"0.10": 7.3, "0.16": 4.4}, "superconducting_temperature_anisotropic_K": 6.3, "superconducting_temperature_by_mcmillans_formula_K": 6.2, "superconducting_temperature_by_allen_and_dynes_formula_K": 6.5, "superconducting_gap_meV": 0.92, "gap_spread_percent": 40, "london_penetration_depth_nm": 110, "coherence_length_nm": 32, "sommerfeld_coefficient_with_phonon_enhancement_mJ_per_K2_per_mol_of_formula_units": 24, "states_of_both_spins_at_fermi_level_per_eV_per_atom": 0.62, "plasma_energy_eV": 2.4, "root_mean_square_fermi_speed_1e6_m_per_s": 0.25, "coupling_weighted_logarithmic_mean_phonon_energy_meV": 13, "coupling_weighted_root_mean_square_phonon_energy_meV": 17, "lambda_times_mean_square_phonon_energy_meV2": 250, "phonon_energy_below_which_half_of_lambda_lies_meV": 13, "highest_phonon_energy_meV": 49}, "structure": {"cell": {"a": 8.041, "c": 5.711}, "sites": [["Zr", "4d", "1/3", "2/3", 0], ["Zr", "6g", 0.2343, 0, 0.25], ["Ga", "6g", 0.6, 0, 0.25], ["O", "2b", 0, 0, 0]], "relaxed_in": "r²SCAN", "starting_structure": "a guess, made by putting other elements into another crystal's structure, and relaxing or resizing it with learned potentials"}, "ground_state": {"method": "r²SCAN", "program": "dft", "energy_above_hull_meV_per_atom": 0, "magnetic_order": "none"}, "notes_on_the_results": {"notes": ["The density of states is averaged over much less than 0.1 eV, and a mean over that range differs from it.", "The anisotropic transition temperature is from equations that let the gap vary over the Fermi surface, and follow the density of states away from the Fermi level. At a quarter of that temperature, the middle 90% of the states at the Fermi level have gaps of 0.77 to 1.16 meV, a spread of 40% of their mean.", "With an eighth of the points on the mesh for the Fermi surface, λ comes out 1% lower, and the transition 0.1 K lower. The full mesh's density of states is within 3% of the converged one. The phonons' own mesh wasn't refined."]}, "run_times": {"this_property": ["r²SCAN single point, 2 runs (18 atoms): 13 s (36 k-points) and 36 s (324 k-points) on 4 vCPUs (Intel Xeon).", "r²SCAN relaxation (18 atoms, 175 k-points, 4 steps): 14 s on 16 vCPUs (Intel Xeon).", "r²SCAN DFPT electron–phonon coupling with its ground state, Boltzmann resistivity and Eliashberg equations (18 atoms, 6×6×6 k-mesh, 2×2×2 q-mesh, 14×14×14 fine k- and q-mesh): 37 min on 60 vCPUs (Intel Xeon).", "Together these used 37 vCPU-hours."]}}